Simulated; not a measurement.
{"step": "Mo(PF3)6* → Mo(PF3)5* + PF3*", "face": "Mo(110)", "about": "Part of a network of reactions for the thermal atomic layer deposition of Mo on itself. The slab was cut from the crystal at rev-vdW-DF2's lattice (a = 3.149 Å), and is 6.7 Å thick, with its lowest 50% of atoms held. In rev-vdW-DF2's tests of this slab with Cl, CO and an adatom, a finer k-mesh than the energies' moved an energy of adsorption by up to 0.03 eV (1.5%), a wider cell (where the site was the same) by 0.02 eV (0.8%), and more held layers by 0.02 eV (0.9%), where the percentages are of those energies' mean size. ", "method": "Plane-wave PAW DFT in our DFT code. rev-vdW-DF2 made the structures and vibrations, from starts that learned potentials proposed, and r²SCAN+rVV10, optB88-vdW and RPBE are single points on those structures. optB88-vdW is close kin to rev-vdW-DF2, so their agreement shows little, and RPBE has no dispersion, so it binds large fragments too weakly. A star marks what is adsorbed. Each fragment is alone in its cell on a clean face, where a film that grows is crowded and rough. Energies are electronic, with no zero-point energy unless they say so. The slab is Mo100, with its lowest 50 atoms held, in a cell of 1.75 nm² by 30 Å, with a dipole correction. Its k-mesh is 2×2 shifted for structures and 3×3 for energies, which are extrapolated from a Gaussian smearing of 0.2 eV. Each energy had a search for lower electronic states. rev-vdW-DF2's also tested for a magnet, and the other methods have spin only where it found one. Wavenumbers are with the slab held still, so by the reduced mass the stretch of a bond to one of its atoms is too low, by up to about half where that atom is much the lighter. Reactants and products are each at their lowest found, and apart, from runs that aren't among those timed here. For a metal complex that any cycle doses, a whole silane, H2, O2, O3 and N2O, that is only among the forms in which it lands from the gas. Free molecules and solids were relaxed in rev-vdW-DF2 too, in cells and meshes of their own, and each method has one cutoff for them and the slab. Atoms count as bonded within 1.22 times the sum of their covalent radii plus 0.1 Å, and hollows of different stacking aren't told apart.", "search": "The learned potential PET-MAD began 36 scans and 80 guesses with the bonds half made, and refined the lowest, which it also tried at 24 other places. Another learned potential climbed from 32 copies of the lowest tops. DFT tried 1 of the lowest paths, and a lower one may exist. Moves between sites and conformers are taken to be faster than the step. One calculator jumped between all these structures, which is the likely cause of any warning on its trajectory's energy.", "known_errors": ["Against 15 barriers of small molecules on Ru, Rh, Ir and NiAl, derived from measurements (three are those of functionals that match molecular beams, one of them RPBE), the mean absolute error was 0.41 eV (46% of the mean size) in rev-vdW-DF2, 0.50 (55%) in r²SCAN+rVV10, 0.35 (39%) in optB88-vdW and 0.16 (18%) in RPBE. On average rev-vdW-DF2 put the 7 from the gas 0.56 eV (77%) too low, the 5 splittings on the surface 0.29 eV (31%) too low and the 3 recombinations 0.28 eV (22%) too high. In rev-vdW-DF2, 29 differences between them of over 0.2 eV (0.87 on average) were 58% off, and 86% had the right sign. So rev-vdW-DF2 missed our pass mark (0.2 eV and 25%, with differences under 50% off and 85% right in sign). RPBE met it. Trends between faces are barely tested. No measured case had a halogen, a precursor or a large ligand, or was on Mo or a silicide.", "In all 26 whole reactions that were checked against tabulated enthalpies (of metal halides, carbonyls and RuO₄), all four methods put the way from the gaseous precursor to the film too far uphill, by a mean 1.6 to 1.9 eV a molecule (47% to 57% of the mean size). Their spread doesn't show this error, and how it's shared among the steps is unknown.", "A random 162 steps were searched again on PET-MAD alone, about three times as hard and from another seed. In rev-vdW-DF2 its top was over 0.1 eV lower (about 14% of a typical barrier) in 24, and that much higher in 11. Only 10 of the lower ones were converged saddles that lead to the products, and those were at most 0.5 eV lower.", "As a test of the program alone, VASP made r²SCAN+rVV10 single points on the same structures for 1099 steps of smaller fragments without spin. Its barriers differed from our DFT code's by a mean 0.004 eV (0.6% of their mean size), and by at most 0.03."], "outcome": "On the lowest proposed path DFT couldn't converge this step's saddle, so the barrier is only an estimate, which may be too high or too low. The top is no stationary point: DFT relaxed it with its reacting coordinates held where PET-MAD's path was highest, and with springs on any other bond within the adsorbate that was about to part. Its distances from the slab were held too, as a first relaxation slid away from that point or was otherwise unsound. ", "in_rev-vdW-DF2": {"apart": {"Mo(PF3)6*": "no bond to the slab", "PF3*": "F to 1 Mo; P to 2 Mo"}, "at_the_top": {"bonds_to_the_slab_Å": {"F9–Mo(s)": [2.5], "P11–Mo(s)": [2.91, 3.04], "F12–Mo(s)": [2.26], "F13–Mo(s)": [2.33]}, "own_bonds_Å": {"Mo1–P3": 2.26, "F2–P3": 1.58, "P3–F4": 1.59, "P3–F5": 1.58, "Mo1–P7": 2.31, "F6–P7": 1.59, "P7–F8": 1.58, "P7–F9": 1.64, "Mo1–P11": 2.91, "F10–P11": 1.68, "P11–F12": 1.74, "P11–F13": 1.68, "Mo1–P15": 2.41, "F14–P15": 1.57, "P15–F16": 1.57, "P15–F17": 1.58, "Mo1–P19": 2.31, "F18–P19": 1.63, "P19–F20": 1.58, "P19–F21": 1.59, "Mo1–P23": 2.4, "F22–P23": 1.57, "P23–F24": 1.59, "P23–F25": 1.57}, "bader_charge_e": -1.1, "bader_charges_e": {"Mo1": 0.62, "F2": -0.79, "P3": 2.21, "F4": -0.79, "F5": -0.79, "F6": -0.82, "P7": 2.09, "F8": -0.79, "F9": -0.83, "F10": -0.78, "P11": 1.62, "F12": -0.79, "F13": -0.8, "F14": -0.78, "P15": 2.3, "F16": -0.79, "F17": -0.79, "F18": -0.83, "P19": 2.12, "F20": -0.79, "F21": -0.82, "F22": -0.79, "P23": 2.28, "F24": -0.8, "F25": -0.78}, "work_function_eV": {"clean": 4.84, "with_it": 5.24}, "d_band_centre_of_the_bonded_atoms_when_clean_eV": -0.2, "largest_move_of_a_slab_atom_Å": 0.14, "wavenumbers_cm-1": "24i 11 14 15 29 32 37 39 48 48 62 66 69 76 80 85 87 95 99 108 113 137 149 166 171 176 183 188 191 206 208 210 212 218 220 223 226 302 311 322 328 341 350 357 358 364 375 387 393 401 407 414 467 471 480 488 499 509 568 587 626 676 761 774 795 800 804 805 812 819 829 838 859 866 887"}}, "notes": ["Mo(PF3)5* has no energy, as it relaxed to Mo(PF2)2(PF3)3* + 2 F*.", "Mo(PF3)6* is taken as it lands from the gas, with no full bond from its Mo to the slab. A form with one may be much lower, and may be the one in which it lands on another face.", "Whatever has over nine atoms other than H is in a wider cell than the rest. Each energy is taken against its own cell's clean slab.", "Past the top further bonds part, to give Mo(PF2)(PF3)4* + PF3* + F*, so the path doesn't end at the equation's products, and any backward rate follows only from detailed balance.", "In RPBE the reactant lies above the free molecule at this structure, so that method's rates here mean little."], "run_times": ["a search for a fragment's poses with the learned potential PET-MAD (125 atoms): 867 s on 16 vCPUs (AMD EPYC).", "a search for a step's saddles with the learned potential PET-MAD (125 atoms): 6,509 s on 16 vCPUs (AMD EPYC).", "rev-vdW-DF2 search for a saddle and its ends in our DFT code, with the learned potential PET-MAD choosing the steps (125 atoms): 17,733 s on 16 vCPUs (AMD EPYC).", "rev-vdW-DF2 relaxation of a slab in our DFT code (100 atoms): 112 s on 16 vCPUs (AMD EPYC).", "a run of our DFT code that needed more memory, 2 runs (100 to 125 atoms): 215 to 297 s each on 16 vCPUs (AMD EPYC).", "rev-vdW-DF2 single point on a slab in our DFT code, with a search for lower electronic states, 2 runs (100 to 125 atoms): 704 to 860 s each on 32 vCPUs (Intel Xeon).", "r²SCAN+rVV10 single point on a slab in our DFT code, with a search for lower electronic states, 2 runs (100 to 125 atoms): 435 to 530 s each on 16 vCPUs (AMD EPYC).", "optB88-vdW single point on a slab in our DFT code, with a search for lower electronic states, 2 runs (100 to 125 atoms): 132 to 156 s each on 16 vCPUs (AMD EPYC).", "RPBE single point on a slab in our DFT code, with a search for lower electronic states, 2 runs (100 to 125 atoms): 116 to 142 s each on 16 vCPUs (AMD EPYC).", "rev-vdW-DF2 single point on a slab in our DFT code, with a search for lower electronic states (100 atoms): 77 s on 16 vCPUs (AMD EPYC).", "searches for saddles and their ends with a learned potential, and not DFT (125 atoms): 37 s on one shared H100.", "rev-vdW-DF2 relaxation of a held top in our DFT code, with the learned potential PET-MAD choosing the steps (125 atoms): 256 s on 16 vCPUs (AMD EPYC).", "rev-vdW-DF2 force constants of an adsorbate by finite differences in our DFT code, 5 runs (125 atoms): 1,115 to 5,073 s each on 16 vCPUs (AMD EPYC, Intel Xeon)."]}